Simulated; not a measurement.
{"material": "amorphous As₃₄In₆Se₆₀", "nominal_atomic_percent": {"As": 34.0, "In": 6.0, "Se": 60.0}, "how_its_cells_were_made": "A learned potential (a NEP) cooled 6 melts of about 100 atoms (starting temperature 1200 K) at 0.7 K/ps, under 0.3 GPa, and another, PET-MAD, annealed them. VASP, in r²SCAN+rVV10 without spin, then relaxed each glass's atoms and volume at 0 K. The melts were cooled under a load, which was chosen to bring six trial glasses near their measured densities. So fast a quench leaves more disorder than a real glass has, and the composition may really crystallise or unmix.", "cell": "Number 5 of 6. One cell's values scatter about the glass's.", "atoms_in_the_cell": {"As": 34, "In": 6, "Se": 60}, "structure": {"method": "A learned potential's quench, last relaxed in r²SCAN+rVV10 by our DFT code.", "cubic_cell_side_angstrom": 14.285, "positions_angstrom": {"As": [[11.28, 12.81, 10.99], [2.11, 4.65, 7.79], [10.56, 7.42, 2.34], [9.11, 7.44, 7.93], [7.11, 3.67, 13.26], [1.89, 1.03, 1.77], [4.7, 1.01, 10.49], [10.9, 9.38, 5.6], [6.6, 10.4, 1.4], [9.51, 4.16, 10.08], [2.92, 9.03, 11.48], [14.09, 12.21, 8.79], [12.47, 4.14, 2.87], [12.31, 5.93, 11.89], [1.93, 10.96, 6.24], [6.53, 10.05, 10.34], [12.39, 1.52, 4.6], [3.72, 11.03, 3.03], [14.27, 1.3, 7.39], [10.79, 11.54, 13.08], [1.97, 10.36, 0.5], [1.29, 6.27, 4.76], [1.66, 7.09, 1.29], [8.55, 7.94, 13.83], [4.6, 2.12, 6.66], [9.79, 2.97, 1.05], [12.82, 14.27, 0.29], [8.87, 1.35, 5.41], [9.42, 13.46, 14.1], [14.16, 3.26, 9.86], [11.14, 8.06, 11.18], [4.62, 8.07, 7.75], [4.38, 4.83, 1.02], [1.63, 2.5, 13.03]], "In": [[7.2, 9.66, 4.71], [3.51, 11.8, 9.33], [5.79, 2.6, 3.33], [6.22, 13.32, 3.82], [8.42, 0.81, 10.76], [4.74, 5.69, 5.01]], "Se": [[14.16, 13.99, 2.26], [6.34, 3.54, 5.84], [1.39, 10.64, 12.45], [10.09, 4.02, 3.29], [6.13, 5.16, 2.69], [4.34, 5.6, 7.92], [5.51, 5.47, 13.25], [12.78, 6.55, 2.75], [4.61, 10.79, 11.74], [9.22, 12.65, 9.87], [13.85, 10.89, 6.8], [2.7, 14.19, 10.42], [12.42, 10.94, 10.02], [7.94, 1.1, 3.13], [0.16, 8.95, 1.3], [7.14, 8.32, 2.46], [2.5, 4.21, 4.59], [8.1, 11.74, 2.75], [6.17, 13.98, 11.69], [10.9, 8.25, 0.1], [4.63, 2.45, 0.94], [10.06, 7.11, 5.74], [1.0, 3.19, 1.0], [1.87, 4.52, 10.22], [1.13, 5.85, 13.52], [12.66, 2.9, 6.58], [8.84, 7.43, 11.45], [0.03, 0.24, 5.17], [6.08, 0.67, 7.93], [1.59, 11.69, 4.0], [7.18, 3.48, 10.84], [3.15, 7.77, 4.59], [12.15, 3.27, 0.64], [9.19, 4.76, 13.8], [0.72, 6.45, 7.16], [10.86, 13.91, 1.65], [5.75, 7.79, 9.88], [2.07, 9.58, 9.3], [13.8, 2.13, 11.93], [11.03, 9.61, 3.18], [4.2, 0.84, 4.68], [5.03, 11.19, 5.11], [14.24, 7.34, 12.13], [3.47, 8.49, 0.4], [6.52, 7.49, 6.25], [7.54, 13.81, 6.43], [2.41, 13.1, 7.27], [12.96, 11.9, 13.96], [12.52, 5.06, 9.65], [10.14, 1.04, 12.75], [4.36, 13.07, 1.91], [12.63, 14.1, 8.4], [1.97, 0.22, 13.78], [9.9, 2.06, 9.01], [11.38, 7.82, 8.81], [8.99, 10.63, 6.32], [7.77, 10.22, 13.55], [8.88, 5.0, 7.95], [5.84, 11.16, 8.33], [10.73, 14.13, 5.3]]}}, "density": {"method": "The volume that VASP's r²SCAN+rVV10 gave after the learned potential's quench.", "known_error": "It was about 4% under the measured density in 32 chalcogenide glasses and films.", "g_per_cm3": 4.54}, "thermal_conductivity": {"method": "Calculated by the harmonic theory of Allen and Feldman, in r²SCAN+rVV10 without spin, by our plane-wave PAW DFT code. That relaxed the cell's atoms again at its volume, to 0.003 eV/Å, and found its force constants by perturbation theory, at 300 eV and Γ. They were interpolated to 4×4×4 wavevectors. The long-ranged forces of the Born charges are left out in this cell, where the filled and empty levels at that k-point, which may be a defect's, lie within 0.5 eV, and the levels there are smeared by 0.05 eV. A mode's diffusivity sums its couplings to the others by the heat flux, and we gave that sum's delta function a Gaussian's standard deviation of 0.38 meV, which is four spacings of the lower half of the modes. The modes have Bose–Einstein statistics, and the structure is frozen at every temperature. Anharmonicity, the long free paths of sound waves, any electrons' heat and a film's interfaces are left out.", "known_error": "It usually reads low, and it failed its check on changes. For about 35 chalcogenide glasses and films at room temperature, it gave a median of about 0.75 of the measured value, and 0.6 to 1.15 for eight in ten. Most bulk selenides read about 0.7, as did Ge₂Sb₂Te₅, the best-measured film, while one laboratory's films and two Te-rich glasses mostly read high. It followed the changes among bulk Ge–Ga–Se glasses, but among like tellurides it did worse than assuming none. Other temperatures are unchecked, and many such glasses soften or crystallise below 600 K.", "at_300_k_w_per_m_k": 0.14, "along_x_y_and_z_at_300_k_w_per_m_k": [0.131, 0.127, 0.161], "by_temperature_w_per_m_k": {"100 K": 0.125, "150 K": 0.133, "200 K": 0.137, "250 K": 0.139, "300 K": 0.14, "400 K": 0.141, "500 K": 0.141, "600 K": 0.141}}, "run_times": ["r²SCAN+rVV10 relaxation, perturbation theory and Allen–Feldman sums in our DFT code (100 atoms): 943 s on 16 vCPUs (AMD EPYC)."]}